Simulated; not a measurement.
{"formula": "Cs2BO3", "space_group": "P6_3/mmc", "property": "refractive index and optical absorption", "method": {"name": "r²SCAN by independent particles, moved to HSE06's gap, without excitons, local fields, phonons or spin–orbit coupling", "program": "dft", "known_error": "We have no test on magnets, and in our tests on 54 other crystals with direct gaps over 1.2 eV, it missed the refractive index measured below the gap by 3% on average."}, "notes": ["In a magnet one shift for all transitions is crude, and those within an ion's own shell, which colour many such crystals, are missing. Local fields, which are strong in a molecule or a molecular ion, would lower the index most along its bonds, and can halve the birefringence.", "The onsets share the error of HSE06's gap. We have no test on such magnets, and in our tests on 44 magnetic insulators of 3d metals HSE06 missed the measured gap by 0.7 eV on average.", "Coordinates of k are in the reciprocal axes of the conventional cell.", "The remaining notes are on the crystal's structure and ground state.", "r²SCAN can choose the wrong magnetic order, or give one to a crystal that really has none."], "caution": "The crystal's structure or ground state is in some doubt; see the notes after the results.", "structure": {"cell": {"a": 6.447, "c": 7.572}, "sites": [["Cs", "2a", 0, 0, 0], ["Cs", "2c", "1/3", "2/3", 0.25], ["B", "2d", "1/3", "2/3", 0.75], ["O", "6h", 0.7885, 0.577, 0.25]], "relaxed_in": "r²SCAN", "starting_structure": "a calculated one from the Alexandria database"}, "values": {"refractive_index_at_long_wavelengths": 1.74, "electronic_permittivity": 3.05, "refractive_index_at_589_nm": 2.73, "refractive_index_at_589_nm_by_polarisation": {"across c": 3.31, "along c": 1.58}, "birefringence_at_long_wavelengths": 0.287, "birefringence_at_589_nm": 1.722, "abbe_number": null, "onset_of_direct_absorption_at_1_per_μm_eV": 2.02, "onset_above_band_gap_eV": 0.1, "onset_of_direct_absorption_at_10_per_μm_eV": 2.09, "direct_absorption_at_589_nm_per_μm": 12, "efficiency_of_an_ideal_solar_cell_0.5_μm_thick_by_direct_absorption_percent": 14.2}, "ground_state": {"method": "r²SCAN", "program": "dft", "energy_above_hull_meV_per_atom": 55, "magnetic_order": "ferromagnetic", "kind_of_order_is_decided_in_this_method": false}, "notes_on_the_results": {"notes": ["Every transition is moved up by 0.85 eV, which makes the least direct gap 2.00 eV, as in HSE06. The band gap in HSE06 is 1.93 eV, and without phonons nothing is absorbed between the two.", "The transition across r²SCAN's least direct gap, at a point near k = (0.33, 0.27, 0), is forbidden or nearly so: its Kane energy 2|p|²/m is under 0.01 eV. No transition at that point up to 3.0 eV higher has a mean Kane energy of 1 eV. But absorption is strong just above that gap, so the transition across the least direct gap doesn't describe the edge.", "Some polarisation reaches 1 per μm at 2.02 eV, and at 2.30 eV all of them do, a spread of 0.28 eV. By axis, it is first reached at 2.02 eV across c and 2.30 eV along c.", "Up to 9 eV, the mean ε₂, smoothed by 0.1 eV, has peaks of 5.0 at 2.2 eV, 1.5 at 5.3 eV and 1.8 at 9.0 eV.", "Light of 589 nm lies above the direct gap, so the index there is the real part of a complex one, which we haven't tested and which can change fast with the wavelength. The mean index doesn't rise from 656 nm to 486, where it is 2.10 and 0.71, so it has no Abbe number.", "The mean indices, the absorption, its onsets and the efficiency are from n and k averaged over the three principal polarisations, whose permittivities are the eigenvalues of the complex tensor. The electronic permittivity is the mean of those eigenvalues in the static limit, and so needn't be the mean index squared. At 589 nm the three polarisations have indices of 1.58, 3.31 and 3.31, and coefficients 4πk/λ of 0.63, 18 and 18 per μm. Where the polarisations differ much, a real film or powder can be far from their mean, depending on its grains' size and orientation.", "Sunlight (AM1.5G) offers 16.3 mA/cm² above the band gap of 1.93 eV, of which a film 500 nm thick on a mirror, with no reflection at its front, absorbs 9.5 by direct transitions. With only the radiative loss of a perfect absorber with that gap, a film's efficiency would be 14.2%.", "At photon energies where a polarisation has a negative ε₁ and an ε₂ under 0.05, it reflects light and hardly absorbs it, so its k counts as zero in the absorption, the onsets and the efficiency.", "The remaining notes are on the crystal's structure and ground state.", "The magnetic order is undecided, since the lowest states are too close to rank with confidence.", "The gap depends on the order: in r²SCAN and on the same k-points, another state, with opposed spins and no net moment, has a gap that is 0.08 eV wider.", "Where a spin is spread over several atoms, as here, the gap in r²SCAN was typically about half of HSE06's in our tests."]}, "run_times": {"this_property": ["HSE06 single point with band energies (12 atoms, 48 k-points, bands at 6 k-points, spin-polarised): 30 s on 16 vCPUs (Intel Xeon).", "r²SCAN single point with independent-particle optics (12 atoms, 180 k-points, 92 bands, k·p interpolation between the k-points, spin-polarised): 49 s on 4 vCPUs (Intel Xeon).", "r²SCAN single point with independent-particle optics (12 atoms, 180 k-points, 1 k-point for the optics, 18 empty bands, spin-polarised): 34 s on 4 vCPUs (Intel Xeon).", "Together these used 14 vCPU-minutes."]}}